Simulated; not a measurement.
{"formula": "BaCuBiSb", "space_group": "P4/nmm", "property": "electric field gradients and quadrupole couplings", "method": {"name": "r²SCAN+rVV10", "program": "dft", "known_error": "In our tests on 74 crystals, 83 quadrupole couplings of various elements lay typically 10% from the measured ones, and within 25% four times in five, though small ones can be far off."}, "notes": ["The gradients are for atoms at rest. Vzz is the tensor's principal value of largest size. A coupling is the size of eQVzz/h, for the isotope's tabulated quadrupole moment Q (Stone, IAEA, INDC(NDS)-0833, 2021, and for Bi arXiv:2503.19488). The gradients are calculated with harder PAW data than usual, which can change the gradients at elements other than Bi by about a tenth.", "Spin–orbit coupling is left out, which can move the gradients at and beside Bi and Sb. In our tests it moved some heavy elements' by next to nothing, and Bi's in Bi₂Se₃ by over half."], "caution": "Some of these results are doubtful; see the notes after them.", "values": {"sites": {"Ba": {"Vzz_1e21_V_per_m2": -0.48, "asymmetry": 0.0, "isotope": "137Ba", "quadrupole_coupling_size_MHz": 2.71, "highest_NQR_line_MHz": 1.36}, "Cu": {"Vzz_1e21_V_per_m2": -0.65, "asymmetry": 0.0, "isotope": "63Cu", "quadrupole_coupling_size_MHz": 3.48, "highest_NQR_line_MHz": 1.74}, "Bi": {"Vzz_1e21_V_per_m2": -93.9, "asymmetry": 0.0, "Vzz_axis": "along c", "isotope": "209Bi", "quadrupole_coupling_size_MHz": 959, "highest_NQR_line_MHz": 160}, "Sb": {"Vzz_1e21_V_per_m2": 6.27, "asymmetry": 0.0, "isotope": "121Sb", "quadrupole_coupling_size_MHz": 82.3, "highest_NQR_line_MHz": 24.7}}}, "structure": {"origin_choice": 2, "cell": {"a": 4.555, "c": 11.393}, "sites": [["Ba", "2c", 0.25, 0.25, 0.2387], ["Cu", "2a", 0.75, 0.25, 0], ["Bi", "2b", 0.75, 0.25, 0.5], ["Sb", "2c", 0.25, 0.25, 0.8847]], "relaxed_in": "r²SCAN+rVV10", "starting_structure": "a calculated one from the Alexandria database"}, "ground_state": {"method": "r²SCAN+rVV10", "program": "dft", "energy_above_hull_meV_per_atom": 39, "magnetic_order": "none"}, "notes_on_the_results": {"notes": ["By Löwdin's projections, Bi's p orbital along the axis of Vzz holds 1.38 electrons, and the two across it 0.96 each on average. These counts move charge from anions to cations, so they compare only between sites with like neighbours, and to about 0.03 electron. In our tests such counts followed large changes of a gradient, but not always those of about 10%.", "At Ba, Cu and Sb, a coarser mesh of k-points may change the gradient by up to a quarter, or by 0.04 × 10²¹ V/m² where it is small."]}, "run_times": {"this_property": ["r²SCAN+rVV10 single point with electric field gradients, 2 runs (8 atoms, 800 eV cutoff): 36 s (784 k-points) and 69 s (1,620 k-points) on 16 vCPUs (AMD EPYC).", "r²SCAN+rVV10 single point (8 atoms, 384 k-points): 37 s on 4 vCPUs (AMD EPYC).", "Together these used 30 vCPU-minutes."]}}